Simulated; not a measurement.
{"property": "how strain changes a point defect's energies", "host": "C54 TiSi2", "formula": "TiSi2", "defect": "Ga on a site of Ti", "symbol": "Ga_Ti", "method": "Plane-wave PAW DFT, in a supercell of 96 sites with 4×4×4 k-points, Methfessel–Paxton smearing of 0.2 eV and the defect's own symmetry, at 0 K and without vibrations, dispersion or spin–orbit coupling. It started on that site and was rattled and relaxed, and no other site was searched. PBEsol relaxed the atoms to 0.005 eV/Å without strain, and to 0.01 at each strain of the series. r²SCAN and RPBE each moved the atoms again, without strain. Each method has its own lattice and elastic constants, and its cutoff's middle is 390 eV in PBEsol, 450 eV in r²SCAN and 390 eV in RPBE. Each relaxed cell was searched for lower electronic states of that symmetry. A strained one starts from the unstrained structure and magnetic order, so another form may come lower under strain. Dipoles come from the stress less the perfect supercell's, averaged over the defect's own symmetry.", "known_error": "On about 4×4×4 k-points the main method (PBEsol, or RPBE in Fe, Co and Ni) missed 63 measured volumes of solutes and vacancies in elemental metals by just over 25% of their mean size on average, with every clear sign right, which narrowly fails a mark that was set beforehand. It was worst in iron and for both vacancies that were checked, whose contractions came out about twice the measured ones. No compound was checked. The series' departures from straight lines depend on the k-mesh, and are unsure.", "definitions": "Strain and stress are positive in tension. The conventional cell's a lies along x and its b in the plane of x and y, and tensors are listed as xx, yy, zz, yz, xz and xy. The elastic dipole is minus the formation energy's slope in the strain, with the atoms' chemical potentials fixed. The relaxation volume is that energy's slope in the pressure, where 1 Å³ is 6.24 meV/GPa. It's the crystal's change of volume at a fixed number of sites. An atom's listed neighbours are only its nearest, and may leave out bonds that are over about a tenth longer. Under biaxial strain the crystal is a film on the named plane with a free face, and under uniaxial stress a bar along the named direction with free sides, both by linear elasticity.", "notes": ["In this host the slopes under biaxial strain or uniaxial stress may depend on the k-mesh. In three of eight repeats on a finer k-mesh in non-cubic metals, a single defect's slope under biaxial strain or uniaxial stress moved by 12 to 17%, while its volume held."], "host_crystal": {"space_group": "Fddd", "a_b_c_Å": {"PBEsol": [4.761, 8.179, 8.499], "r²SCAN": [4.779, 8.228, 8.52], "RPBE": [4.836, 8.321, 8.611]}, "volume_per_atom_Å3": {"PBEsol": 13.79, "r²SCAN": 13.96, "RPBE": 14.44}, "bulk_modulus_GPa": {"PBEsol": 151, "r²SCAN": 147, "RPBE": 133}, "elastic_constants_in_PBEsol_GPa": {"C11": 336, "C12": 31, "C13": 87, "C22": 338, "C23": 27, "C33": 428, "C44": 76, "C55": 111, "C66": 124}}, "structure_in_PBEsol": {"point_group_within_0.04_Å": "222", "in_words": "One Ga has 4 Si at 2.62 Å and 6 Si at 2.85 to 2.90 Å, and lies on a site of Ti, which in the perfect crystal has 10 neighbours at a mean 2.66 Å.", "nearest_atoms_Å": ["Ga 0.00 0.00 0.00", "Si -1.21 0.77 -2.19", "Si 1.21 0.77 2.19", "Si -1.21 -0.77 2.19", "Si 1.21 -0.77 -2.19", "Si -2.48 -1.41 -0.03", "Si -2.48 1.41 0.03", "Si 2.48 -1.41 0.03", "Si 2.48 1.41 -0.03", "Si 0.00 -2.90 0.00", "Si 0.00 2.90 0.00"]}, "Bader_charges_and_volumes_in_PBEsol": "Ga +0.20 e and 14.2 Å³; the perfect host's Si -0.54 e and 15.6 Å³; the perfect host's Ti +1.08 e and 10.2 Å³", "elastic_dipole_eV": {"PBEsol": [-0.5, 2.7, 7.2, 0.0, 0.0, 0.0], "r²SCAN": [-1.0, 3.7, 6.7, 0.0, 0.0, 0.0], "RPBE": [-0.1, 3.7, 7.1, 0.0, 0.0, 0.0]}, "relaxation_volume_Å3": {"PBEsol": 2.9, "r²SCAN": 3.1, "RPBE": 3.9}, "slopes_of_the_formation_energy": {"meV_per_%_of_biaxial_strain": {"(0 0 1)": {"PBEsol": -3, "r²SCAN": -10, "RPBE": -16}}, "meV_per_%_of_strain_under_uniaxial_stress": {"[1 0 0]": {"PBEsol": 22, "r²SCAN": 25, "RPBE": 18}}}, "agreement_of_the_methods": "Each of the defect's volumes and slopes has 3 methods. Of the 3 that aren't close to zero, they agree on every sign, and their range is a median 28% of the largest size.", "series_in_PBEsol": {"hydrostatic_pressure": {"volume_change_%": [-1.5, 0.0, 1.5], "pressure_GPa": [2.35, 0.0, -2.19], "defect": {"change_in_formation_energy_meV": [40, 0, -43], "mean_distance_from_Ga_to_its_10_nearest_Si_Å": [2.748, 2.766, 2.784]}}, "biaxial_strain_on_(0 0 1)": {"strain_%": [-2.0, -1.0, 0.0, 1.0, 2.0], "stress_GPa": [-7.89, -3.73, 0.0, 3.33, 6.28], "volume_change_per_unit_strain": 1.73, "defect": {"change_in_formation_energy_meV": [-50, -12, 0, -16, -58], "mean_distance_from_Ga_to_its_10_nearest_Si_Å": [2.721, 2.742, 2.766, 2.791, 2.817]}}, "uniaxial_stress_along_[1 0 0]": {"strain_%": [-1.0, 0.0, 1.0], "stress_GPa": [-3.27, 0.0, 3.06], "volume_change_per_unit_strain": 0.73, "defect": {"change_in_formation_energy_meV": [-28, 0, 16], "mean_distance_from_Ga_to_its_10_nearest_Si_Å": [2.755, 2.766, 2.777]}}}, "run_times": ["PBEsol relaxation, in the DFT code (96 atoms): 21 s on 32 vCPUs (Intel Xeon).", "PBEsol relaxation and search for lower states of the perfect supercell, in the DFT code (96 atoms): 91 s on 32 vCPUs (AMD EPYC).", "PBEsol relaxation and search for lower states, in the DFT code (96 atoms): 512 s on 32 vCPUs (Intel Xeon).", "PBEsol relaxations and searches for lower states under strain of the perfect supercell, in the DFT code, 3 runs (96 atoms): 197 to 378 s each on 32 vCPUs (AMD EPYC).", "PBEsol relaxations and searches for lower states under strain, in the DFT code, 3 runs (96 atoms): 246 to 1,086 s each on 32 vCPUs (AMD EPYC, Intel Xeon).", "r²SCAN relaxation and search for lower states of the perfect supercell, in the DFT code (96 atoms): 160 s on 32 vCPUs (AMD EPYC).", "r²SCAN relaxation and search for lower states, in the DFT code (96 atoms): 234 s on 32 vCPUs (AMD EPYC).", "RPBE relaxation and search for lower states of the perfect supercell, in the DFT code (96 atoms): 89 s on 32 vCPUs (AMD EPYC).", "RPBE relaxation and search for lower states, in the DFT code (96 atoms): 179 s on 32 vCPUs (Intel Xeon)."]}